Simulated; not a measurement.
{"formula": "MgFeRhO4", "space_group": "P4_122", "property": "relaxed structure and formation energy", "method": {"name": "r²SCAN+U (U = 2.5 eV on Fe)", "program": "dft", "known_error": "On oxides and halides with a U in our tests, it missed measured formation enthalpies by 0.03 eV per atom and volumes by 1% on average. Its competing phases and elements may have used any of our builds. Put on one zero, their energies agreed within 0.13 meV per atom in nine of ten, but about one magnetic run in fifty ended in another state."}, "notes": ["A learned potential took the relaxation's first steps, and DFT finished it. No distortion of lower symmetry was looked for, except any that an order of spins or orbitals brings, so the crystal may be unstable against one.", "The hull is built from a list of measured and predicted phases of these elements, in the same method. Most of those were relaxed by a learned potential and then loosely by DFT, which in a few left the potential's cell as it was.", "The energies of the metals with a U, and of O₂, F₂ and Cl₂, each have a shift that is fitted to measured formation enthalpies.", "A label such as O1 counts that element's sites, in the structure's order.", "The formation energy is relative to hcp Mg, Fe's fitted energy, fcc Rh and O₂'s fitted energy.", "Our list of phases has no other structure of this formula, so none was compared.", "Its gap is called direct or indirect in the zone of the magnetic cell, which is twice as large as the crystal's primitive cell and folds its bands.", "In our tests on oxides, the gap in r²SCAN with a U missed measured ones by 0.5 eV on average, and was about as often too wide as too narrow.", "r²SCAN+U can choose the wrong magnetic order, or give one to a crystal that really has none."], "values": {"formation_energy_eV_per_atom": -1.84, "energy_above_hull_meV_per_atom": 6, "band_gap_eV": 1.5, "gap_is_direct": false, "least_direct_gap_eV": 1.52, "density_g_per_cm3": 5.36, "volume_Å3_per_atom": 10.94, "magnetic_order": "antiferromagnetic", "kind_of_order_is_decided_in_this_method": true, "net_moment_μB_per_formula_unit": 0.0, "dimensions_of_bonding": 3, "is_polar": false, "nearest_neighbours_Å": {"Mg–O": 1.98, "Fe–O": 2.03, "Rh–O": 2.05}, "neighbours": {"Mg": "4 O at 1.98 Å [MgO₄ tetrahedron]", "Fe": "6 O (2 at 2.03 and 4 at 2.04 Å) [FeO₆ octahedron, angles 86 to 95°]", "Rh": "6 O (4 at 2.05 and 2 at 2.06 Å) [RhO₆ octahedron, angles 84 to 96°]", "O1": "1 Mg at 1.98 Å, 2 Fe at 2.04 Å and 1 Rh at 2.06 Å", "O2": "1 Mg at 1.98 Å, 1 Fe at 2.03 Å and 2 Rh at 2.05 Å"}, "shortest_distances_of_other_pairs_Å": {"Fe–Fe": 2.99, "Fe–Rh": 3.0, "Rh–Rh": 3.04, "Mg–Rh": 3.49, "Mg–Fe": 3.52, "Mg–Mg": 3.64}, "lowest_mixture_of_other_formulas": [{"formula": "MgFe2O4", "space_group": "P4_122", "share_of_atoms": 0.5, "formation_energy_eV_per_atom": -2.111, "structure_is_from": "the Materials Project"}, {"formula": "MgRh2O4", "space_group": "Fd-3m", "share_of_atoms": 0.5, "formation_energy_eV_per_atom": -1.581, "structure_is_from": "the Materials Project"}], "energy_above_that_mixture_meV_per_atom": 6}, "measured": ["Measured on MgRhFeO4 (spinel, Fd-3m): saturation moment per atom 0.109 μB (polycrystal)."], "structure": {"cell": {"a": 5.995, "c": 8.524}, "sites": [["Mg", "4c", 0.2539, 0.2539, 0.375], ["Fe", "4a", 0, 0.2465, 0], ["Rh", "4b", 0.5, 0.2437, 0], ["O", "8d", 0.0126, 0.2464, 0.7612], ["O", "8d", 0.249, 0.4767, 0.99]], "relaxed_in": "r²SCAN+U (U = 2.5 eV on Fe)", "before_relaxation": {"source": "a calculated one from the Open Quantum Materials Database", "space_group": "P4_122", "cell": {"a": 5.988, "c": 8.484}, "sites": [["Mg", "4c", 0.2546, 0.2546, 0.375], ["Fe", "4a", 0, 0.245, 0], ["Rh", "4b", 0.5, 0.2411, 0], ["O", "8d", 0.0099, 0.2445, 0.7608], ["O", "8d", 0.2481, 0.4755, 0.9919]]}}, "notes_on_the_results": {"notes": ["Through its 4 O, Mg shares corners with 6 Fe and 6 Rh. Through its 6 O, Fe shares edges with 2 Fe and 4 Rh, and corners with 6 Mg. Through its 6 O, Rh shares edges with 4 Fe and 2 Rh, and corners with 6 Mg.", "Occupations of the d shells' natural orbitals, out of 1 for each spin, with U = 2.5 eV on Fe: Fe, majority 1.00 × 3, 0.99 × 2 and minority 0.27 × 2, 0.09, 0.08 × 2."]}, "run_times": {"relaxation_and_ground_state": ["The learned potential PET-OMat, first guess at the structure, which DFT may not use (28 atoms): 9 s on 4 vCPUs (AMD EPYC).", "r²SCAN+U single point, 6 runs (28 atoms): from 12 s (36 k-points, light settings) to 50 s (36 k-points, spin-polarised) on 4 vCPUs (AMD EPYC), summing to 2.7 min.", "r²SCAN+U single point, 8 runs (spin-polarised): from 12 s (28 atoms, 36 k-points, light settings) to 61 s (56 atoms, 96 k-points) on 16 vCPUs (AMD EPYC), summing to 3.3 min.", "r²SCAN+U relaxation, 2 runs (28 atoms, spin-polarised): 18 s (36 k-points, 5 steps) and 48 s (64 k-points, 8 steps) on 16 vCPUs (AMD EPYC).", "r²SCAN+U search for the lowest filling of the orbitals (28 atoms, 8 k-points, spin-polarised, light settings): 27 s on 4 vCPUs (AMD EPYC).", "r²SCAN+U single point with band energies, 2 runs (56 atoms, 96 k-points, spin-polarised): 1.9 min (bands at 22 k-points) and 2.6 min (bands at 52 k-points) on 16 vCPUs (AMD EPYC).", "Together these used 2.6 vCPU-hours."]}}